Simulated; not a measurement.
{"formula": "Mg2Cu3Zn", "space_group": "P6_3/mmc", "property": "orbital make-up of the electronic states", "method": {"name": "r²SCAN, with Löwdin's projections of the states", "program": "our DFT code", "known_error": "In our tests on 61 crystals, our DFT code and VASP agreed within 0.05 eV on a centre and 1 point on a share nine times in ten, but another choice of orbitals often changes a share by 10 to 60% of itself, and typically moves a centre by 0.1 eV, or by 0.3 for an early metal's d and 0.7 for a metal's p."}, "notes": ["Our DFT code projects the states on free atoms' orbitals, made orthogonal by Löwdin's method, and our own script averages over energy, so counts and shares are approximate.", "A shell's centre is the mean energy of the middle 80% of its filled states, over all its element's atoms, and its marks are the means around their 10% and 90% points. Its count includes its share of the bonds, so a formally empty shell has one too.", "In our tests against measurement (in arXiv:1505.05245 and arXiv:2007.11150), r²SCAN put the d states of Zn and Cd 1.6 to 3.2 eV too high.", "Energies are from the Fermi level, and states are counted down to −12 eV, or −17 for Zn 3d. A shell may have gaps between its marks, so its centre is a mean and needn't be a level. Weight in a distant band can pull a mark far out, and the centre too.", "Densities of states are of both spins, and are converged to about 5%, except beside narrow peaks and in dips. Those at the Fermi level are averaged over about 0.1 eV, so beside a steep edge they take in its tail."], "caution": "Some of these results are doubtful; see the notes after them.", "structure": {"cell": {"a": 5.012, "c": 7.938}, "sites": [["Mg", "4f", "1/3", "2/3", 0.0637], ["Cu", "6h", 0.8291, 0.6582, 0.25], ["Zn", "2a", 0, 0, 0]], "relaxed_in": "r²SCAN", "starting_structure": "a calculated one from the Alexandria database"}, "values": {"filled_shells": {"Cu 3d": {"electrons_per_atom": 9.8, "centre_eV": -3.18, "lower_mark_eV": -4.2, "upper_mark_eV": -2.2}, "Zn 3d": {"electrons_per_atom": 10.0, "centre_eV": -7.55, "lower_mark_eV": -7.7, "upper_mark_eV": -7.3}}, "states_at_the_fermi_level_per_eV_per_atom": 0.34, "mean_states_per_eV_per_atom_in_ranges_from_the_fermi_level": {"−1.5 to 0 eV": 0.36, "−0.3 to 0 eV": 0.38, "0 to 0.3 eV": 0.32, "0 to 1.5 eV": 0.24}, "shares_at_the_fermi_level_percent": {"Cu 3d": 12, "the rest": 88}, "states_at_the_fermi_level_per_eV_per_atom_of_its_element": {"Cu 3d": 0.08, "Zn 3d": 0.005}}, "ground_state": {"method": "r²SCAN", "program": "our DFT code", "energy_above_hull_meV_per_atom": 0, "magnetic_order": "none"}, "notes_on_the_results": {"notes": ["Within 1.5 eV of the Fermi level the density of states, per eV and atom and averaged over about 0.1 eV, is highest (0.41) at −0.25 eV. Within 1.5 eV of the Fermi level it is lowest (0.20) at +0.90 eV.", "The rest of the states lies in shells that aren't named, such as most elements' outer s, or in no orbital, as between the atoms. At the Fermi level it is so large that the named shells are a poor description. Most metals' empty p shells aren't projected on, so their neighbours' counts and shares take in part of that weight."]}, "run_times": {"this_property": ["Our DFT code, r²SCAN single point with density of states (12 atoms, 320 k-points, 2,025-point k-mesh for the density of states): 13 s on 16 vCPUs (Intel Xeon)."]}}